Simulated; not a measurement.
{"formula": "Sr3MnSi2O8", "space_group": "P-3m1", "property": "electric field gradients and quadrupole couplings", "method": {"name": "r²SCAN+U (U = 1.7 eV on Mn)", "program": "dft", "known_error": "In our tests on 74 crystals, none a known magnet or with a U, 83 quadrupole couplings lay typically 10% from the measured ones, but small ones can be far off, and in four salts with nearly degenerate d orbitals Fe's Mössbauer splittings were mostly 1.6 to 3 times too large."}, "notes": ["The gradients are for atoms at rest. Vzz is the tensor's principal value of largest size. A coupling is the size of eQVzz/h, for the isotope's tabulated quadrupole moment Q (Stone, IAEA, INDC(NDS)-0833, 2021). A site's number counts its element's sites in the structure's order.", "The gradients are those of the magnetic state, whose order, uneven filling of the orbitals or slight distortion can give a site a gradient or an asymmetry that the structure's symmetry forbids. Where it makes a site's atoms differ, the largest is given. An NQR line leaves out the hyperfine field of that order, which would split it.", "The remaining notes are on the crystal's structure and ground state.", "In our tests on oxides of divalent Mn or Ni, the gap in r²SCAN with a U was mostly too narrow, by up to 1.8 eV.", "r²SCAN+U can choose the wrong magnetic order, or give one to a crystal that really has none."], "values": {"sites": {"Sr1": {"Vzz_1e21_V_per_m2": -7.4, "asymmetry": 0.0, "isotope": "87Sr", "quadrupole_coupling_size_MHz": 54.5, "highest_NQR_line_MHz": 9.09}, "Sr2": {"Vzz_1e21_V_per_m2": -5.77, "asymmetry": 0.0, "isotope": "87Sr", "quadrupole_coupling_size_MHz": 42.6, "highest_NQR_line_MHz": 7.09}, "Mn": {"Vzz_1e21_V_per_m2": -1.87, "asymmetry": 0.0, "Vzz_axis": "along c", "isotope": "55Mn", "quadrupole_coupling_size_MHz": 14.9, "highest_NQR_line_MHz": 4.48}, "Si": {"Vzz_1e21_V_per_m2": -2.84, "asymmetry": 0.0}, "O1": {"Vzz_1e21_V_per_m2": 3.22, "asymmetry": 0.0, "isotope": "17O", "quadrupole_coupling_size_MHz": 2.0, "highest_NQR_line_MHz": 0.599}, "O2": {"Vzz_1e21_V_per_m2": 4.41, "asymmetry": 0.0, "isotope": "17O", "quadrupole_coupling_size_MHz": 2.73, "highest_NQR_line_MHz": 0.819}}}, "structure": {"cell": {"a": 5.519, "c": 6.988}, "sites": [["Sr", "1a", 0, 0, 0], ["Sr", "2d", "1/3", "2/3", 0.3425], ["Mn", "1b", 0, 0, 0.5], ["Si", "2d", "1/3", "2/3", 0.7852], ["O", "2d", "1/3", "2/3", 0.0131], ["O", "6i", 0.1754, 0.8246, 0.6928]], "relaxed_in": "r²SCAN+U (U = 1.7 eV on Mn)", "starting_structure": "a calculated one from the Alexandria database"}, "ground_state": {"method": "r²SCAN+U", "program": "dft", "energy_above_hull_meV_per_atom": 15, "magnetic_order": "antiferromagnetic"}, "notes_on_the_results": {"notes": ["By Löwdin's projections, Mn's d orbitals hold 5.23 electrons, and dxy + dx²−y² − (dxz + dyz)/2 − dz² is 0.00, with z along the axis of Vzz. These counts move charge from anions to cations, so they compare only between sites with like neighbours, and to about 0.03 electron. A positive imbalance makes Vzz more positive, but uneven p orbitals, which aren't counted, often outweigh it."]}, "run_times": {"this_property": ["r²SCAN+U single point with electric field gradients (28 atoms, 144 k-points, spin-polarised): 56 s on 16 vCPUs (AMD EPYC).", "r²SCAN+U single point (28 atoms, 144 k-points, spin-polarised): 66 s on 16 vCPUs (AMD EPYC).", "Together these used 33 vCPU-minutes."]}}